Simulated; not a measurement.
{"step": "TiCp2* → Ti(Cp)* + (Cp)*", "abbreviations": {"Cp": "cyclopentadienyl, C5H5"}, "face": "Al₃Ti(110)", "about": "Part of a network of reactions for the thermal atomic layer deposition of Al3Ti on itself. The slab was cut from the crystal at rev-vdW-DF2's lattice (a = 3.833, c = 8.610 Å), and is 8.1 Å thick, with its lowest 57% of atoms held and Al outermost. In rev-vdW-DF2 it had the lowest surface energy of 23 endings of 9 low-index faces that aren't polar, each in its smallest cell, at chemical potentials midway between those of the film's equilibria with its two neighbouring solids. In rev-vdW-DF2's tests of this slab with Cl, CO and an adatom, a finer k-mesh than the energies' moved an energy of adsorption by up to 0.03 eV (1.9%), a wider cell (where the site was the same) by 0.007 eV (0.5%), and more held layers by 0.07 eV (4.5%), where the percentages are of those energies' mean size.", "method": "Plane-wave PAW DFT in our DFT code. rev-vdW-DF2 made the structures and vibrations, from starts that learned potentials proposed, and r²SCAN+rVV10, optB88-vdW and RPBE are single points on those structures. optB88-vdW is close kin to rev-vdW-DF2, so their agreement shows little, and RPBE has no dispersion, so it binds large fragments too weakly. A star marks what is adsorbed. Each fragment is alone in its cell on a clean face, where a film that grows is crowded and rough. Energies are electronic, with no zero-point energy unless they say so. The slab is Al88Ti24, with its lowest 64 atoms held, in a cell of 1.87 nm² by 25 Å, with a dipole correction. Its k-mesh is 2×2 shifted for structures and 2×2 shifted for energies, which are extrapolated from a Gaussian smearing of 0.2 eV. Each energy had a search for lower electronic states. rev-vdW-DF2's also tested for a magnet, and the other methods have spin only where it found one. Wavenumbers are with the slab held still, so by the reduced mass the stretch of a bond to one of its atoms is too low, by up to about half where that atom is much the lighter. Reactants and products are each at their lowest found, and apart, from runs that aren't among those timed here. Atoms count as bonded within 1.22 times the sum of their covalent radii plus 0.1 Å, and hollows of different stacking aren't told apart.", "search": "The learned potential PET-MAD began 32 scans, and refined the lowest, which it also tried at 24 other places. Another learned potential climbed from 32 copies of the lowest tops. DFT tried 4 of the lowest paths, and a lower one may exist. Moves between sites and conformers are taken to be faster than the step. One calculator jumped between all these structures, which is the likely cause of any warning on its trajectory's energy.", "known_errors": ["Against 15 barriers of small molecules on Ru, Rh, Ir and NiAl, derived from measurements (three are those of functionals that match molecular beams, one of them RPBE), the mean absolute error was 0.41 eV (46% of the mean size) in rev-vdW-DF2, 0.50 (55%) in r²SCAN+rVV10, 0.35 (39%) in optB88-vdW and 0.16 (18%) in RPBE. On average rev-vdW-DF2 put the 7 from the gas 0.56 eV (77%) too low, the 5 splittings on the surface 0.29 eV (31%) too low and the 3 recombinations 0.28 eV (22%) too high. In rev-vdW-DF2, 29 differences between them of over 0.2 eV (0.87 on average) were 58% off, and 86% had the right sign. So rev-vdW-DF2 missed our pass mark (0.2 eV and 25%, with differences under 50% off and 85% right in sign). RPBE met it. Trends between faces are barely tested. No measured case had a halogen, a precursor or a large ligand, or was on Mo or a silicide.", "In all 26 whole reactions that were checked against tabulated enthalpies (of metal halides, carbonyls and RuO₄), all four methods put the way from the gaseous precursor to the film too far uphill, by a mean 1.6 to 1.9 eV a molecule (47% to 57% of the mean size). Their spread doesn't show this error, and how it's shared among the steps is unknown.", "A random 162 steps were searched again on PET-MAD alone, about three times as hard and from another seed. In rev-vdW-DF2 its top was over 0.1 eV lower (about 14% of a typical barrier) in 24, and that much higher in 11. Only 10 of the lower ones were converged saddles that lead to the products, and those were at most 0.5 eV lower.", "As a test of the program alone, VASP made r²SCAN+rVV10 single points on the same structures for 1099 steps of smaller fragments without spin. Its barriers differed from our DFT code's by a mean 0.004 eV (0.6% of their mean size), and by at most 0.03."], "outcome": "The top is a saddle that was converged on DFT's forces, with a negative curvature along its mode. DFT relaxations from its two sides gave the structures before and after it. Those could stop at 0.05 eV/Å, so either may be a shelf and no true minimum. The Ti–C distance is already 2.72 Å in the minimum before this saddle, as such a bond is stretched in the reactant too.", "top_above_the_reactants_eV": {"rev-vdW-DF2": 0.12, "r²SCAN+rVV10": 0.03, "optB88-vdW": 0.08, "RPBE": -0.01, "range": "0.13 eV, of values near zero (0.09 eV without RPBE)"}, "reaction_energy_eV": {"rev-vdW-DF2": -0.44, "r²SCAN+rVV10": -0.6, "optB88-vdW": -0.47, "RPBE": -0.77, "range": "0.33 eV, 58% of their mean size (0.16 eV without RPBE)", "signs": "agree"}, "rates": {"about": "By transition-state theory, at kT/h over the highest in free energy of the top and the two sides, with no tunnelling, diffusion or count of equivalent paths. Where two fragments meet, a constant is per site, and is to be multiplied by both coverages. The adsorbate's atoms vibrate harmonically on a rigid slab, with imaginary modes and those under 50 cm⁻¹ raised to that, which understates the entropy of what is loosely bound.", "°C": [200, 300, 400], "forward": {"rev-vdW-DF2_zero_point_change_to_the_top_eV": 0.01, "rev-vdW-DF2_prefactor_over_the_top_at_300_°C_per_s": "4.2e+12", "log10_rate_constant_per_s": {"rev-vdW-DF2": [11.2, 11.5, 11.6], "r²SCAN+rVV10": [12.1, 12.2, 12.3], "optB88-vdW": [11.6, 11.8, 11.9], "RPBE": [12.6, 12.6, 12.6], "range": [1.4, 1.1, 1.0], "range_without_RPBE": [0.9, 0.7, 0.7]}}, "backward": {"rev-vdW-DF2_zero_point_change_to_the_top_eV": 0.01, "rev-vdW-DF2_prefactor_over_the_top_at_300_°C_per_s": "6.2e+11", "log10_rate_constant_per_s": {"rev-vdW-DF2": [5.8, 6.8, 7.6], "r²SCAN+rVV10": [5.0, 6.2, 7.0], "optB88-vdW": [5.9, 6.9, 7.6], "RPBE": [3.6, 5.0, 6.0], "range": [2.3, 1.9, 1.6], "range_without_RPBE": [0.9, 0.7, 0.6]}}}, "in_rev-vdW-DF2": {"apart": {"TiCp2*": "Ti to 5 Al; C to 1 Al (×2)", "Ti(Cp)*": "Ti to 5 Al", "(Cp)*": "C to 1 Al (×2)"}, "along_the_path": {"before": {"eV_against_the_top_on_the_structures_mesh": -0.12, "parting_Ti1–C4_Å": 2.72, "bonded": "Ti to 5 Al; C to 1 Al (×2)"}, "top": {"eV_against_the_top_on_the_structures_mesh": 0.0, "parting_Ti1–C4_Å": 3.64, "bonded": "Ti to 5 Al and 1 Ti; C to 1 Al (×2)"}, "after": {"eV_against_the_top_on_the_structures_mesh": -0.56, "parting_Ti1–C4_Å": 4.94, "bonded": "Ti to 4 Al and 1 Ti; C to 1 Al (×2)"}}, "at_the_top": {"bonds_to_the_slab_Å": {"Ti1–Al(s)": [2.64, 2.72, 2.73, 3.09, 3.22], "Ti1–Ti(s)": [3.23], "C4–Al(s)": [2.49], "C8–Al(s)": [2.24]}, "own_bonds_Å": {"C2–C4": 1.43, "C4–C6": 1.42, "C6–C8": 1.43, "C2–C10": 1.39, "C8–C10": 1.44, "Ti1–C12": 2.38, "Ti1–C14": 2.38, "C12–C14": 1.42, "Ti1–C16": 2.38, "C14–C16": 1.42, "Ti1–C18": 2.39, "C16–C18": 1.43, "Ti1–C20": 2.4, "C12–C20": 1.42, "C18–C20": 1.42}, "bader_charge_e": -0.23, "bader_charges_e": {"Ti1": 1.07, "C2": -0.06, "C4": -0.27, "C6": -0.12, "C8": -0.38, "C10": -0.09, "C12": -0.16, "C14": -0.15, "C16": -0.17, "C18": -0.15, "C20": -0.15}, "work_function_eV": {"clean": 4.31, "with_it": 4.13}, "d_band_centre_of_the_bonded_atoms_when_clean_eV": 1.23, "moment_of_the_cell_μB": 0.77, "largest_move_of_a_slab_atom_Å": 0.19, "wavenumbers_cm-1": "30i 54 59 64 69 104 116 132 138 165 185 226 280 294 355 567 576 586 589 714 723 757 767 779 791 815 818 821 827 835 855 865 887 985 998 1003 1013 1049 1051 1058 1065 1112 1118 1241 1250 1336 1350 1354 1358 1399 1419 1422 1439 3104 3113 3116 3123 3130 3131 3138 3142 3145 3166", "structure_Å": "Ti1 0.00 0.00 1.34; C2 1.89 -2.88 2.86; H3 2.18 -1.86 3.08; C4 0.56 -3.36 2.62; H5 -0.37 -2.84 2.84; C6 0.64 -4.74 2.32; H7 -0.20 -5.41 2.17; C8 2.02 -5.11 2.32; H9 2.37 -6.14 2.37; C10 2.78 -3.94 2.67; H11 3.86 -3.89 2.76; C12 -1.33 -0.01 3.32; H13 -2.21 -0.64 3.42; C14 -1.31 1.32 2.82; H15 -2.16 1.87 2.44; C16 0.03 1.80 2.90; H17 0.36 2.81 2.67; C18 0.83 0.76 3.45; H19 1.90 0.82 3.65; C20 -0.01 -0.34 3.72; H21 0.30 -1.28 4.17; Ti(s) -1.59 1.15 -1.22; Al(s) 0.49 -0.54 -1.28; Al(s) 0.83 2.09 -0.04; Al(s) 0.21 -3.00 0.18; Al(s) 2.80 0.30 0.07; Al(s) -1.94 -1.41 0.03; Al(s) 2.35 -4.76 0.13"}}, "notes": ["Whatever has over nine atoms other than H is in a wider cell than the rest. Each energy is taken against its own cell's clean slab."], "run_times": ["a search for a fragment's poses with the learned potential PET-MAD (133 atoms): 1,039 s on 16 vCPUs (AMD EPYC).", "a search for a step's saddles with the learned potential PET-MAD (133 atoms): 1,944 s on 16 vCPUs (Intel Xeon).", "rev-vdW-DF2 search for a saddle and its ends in our DFT code, with the learned potential PET-MAD choosing the steps, 5 runs (133 atoms): 1,140 to 8,316 s each on 16 vCPUs (AMD EPYC, Intel Xeon).", "rev-vdW-DF2 relaxation of a slab in our DFT code (112 atoms): 39 s on 16 vCPUs (AMD EPYC).", "rev-vdW-DF2 single point on a slab in our DFT code, with a search for lower electronic states, 3 runs (112 to 133 atoms): 31 to 372 s each on 16 vCPUs (AMD EPYC, Intel Xeon).", "r²SCAN+rVV10 single point on a slab in our DFT code, with a search for lower electronic states, 2 runs (112 to 133 atoms): 267 to 1,582 s each on 16 vCPUs (Intel Xeon).", "optB88-vdW single point on a slab in our DFT code, with a search for lower electronic states, 2 runs (112 to 133 atoms): 34 to 565 s each on 16 vCPUs (AMD EPYC, Intel Xeon).", "RPBE single point on a slab in our DFT code, with a search for lower electronic states, 2 runs (112 to 133 atoms): 22 to 222 s each on 16 vCPUs (AMD EPYC).", "searches for saddles and their ends with a learned potential, and not DFT (133 atoms): 37 s on one shared H100.", "rev-vdW-DF2 force constants of an adsorbate by finite differences in our DFT code, 4 runs (133 atoms): 859 to 4,710 s each on 16 vCPUs (AMD EPYC, Intel Xeon)."]}